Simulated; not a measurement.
{"formula": "La4Ag2Au3", "space_group": "C2/m", "property": "Mössbauer parameters", "of": {"nucleus": "197Au"}, "method": {"name": "r²SCAN", "program": "dft", "known_error": "Those of linear gold(I) were 11 to 38% too small, and those of square-planar gold(III) up to 1.9 mm/s off, most of all where the measured one is near zero."}, "notes": ["Spin–orbit coupling is left out, which can move the gradients at and beside Au. In our tests it moved some heavy elements' by next to nothing, and Bi's in Bi₂Se₃ by over half.", "The line was fitted to shifts from −1.47 to +2.45 mm/s, so one outside that range may be further off."], "values": {"sites": {"Au1": {"isomer_shift_mm_per_s": null, "quadrupole_splitting_mm_per_s": -1.94, "Vzz_1e21_V_per_m2": -17.2, "asymmetry": 0.6, "Vzz_axis": "along a"}, "Au2": {"isomer_shift_mm_per_s": null, "quadrupole_splitting_mm_per_s": 2.29, "Vzz_1e21_V_per_m2": 21.5, "asymmetry": 0.2, "Vzz_axis": "at 87° to its shortest bond (to Au)"}}}, "structure": {"cell": {"a": 10.715, "b": 4.933, "c": 9.051, "beta": 98.46}, "sites": [["La", "4i", 0.0822, 0, 0.3443], ["La", "4i", 0.3448, 0, 0.0785], ["Ag", "4i", 0.232, 0, 0.7066], ["Au", "2a", 0, 0, 0], ["Au", "4i", 0.3781, 0, 0.4198]], "relaxed_in": "r²SCAN", "starting_structure": "a calculated one from the Alexandria database"}, "ground_state": {"method": "r²SCAN", "program": "dft", "energy_above_hull_meV_per_atom": 98, "magnetic_order": "none"}, "notes_on_the_results": {"notes": ["The parameters are for atoms at rest. Velocities are for the γ ray of 77.3 keV. The splitting has the sign of eQVzz, for the ground level's tabulated quadrupole moment Q of +547 mb (Stone, IAEA, INDC(NDS)-0833, 2021). A site's number counts its element's sites in the structure's order.", "At Au1 the isomer shift comes out as +7.47 mm/s.", "At Au2 the isomer shift comes out as +5.83 mm/s.", "By Löwdin's projections in the DFT code, Au1's d orbitals hold 9.52 electrons, and dxy + dx²−y² − (dxz + dyz)/2 − dz² is −0.01, with z along the axis of Vzz; Au2's d orbitals hold 9.62 electrons, and dxy + dx²−y² − (dxz + dyz)/2 − dz² is 0.00, with z along the axis of Vzz. These counts move charge from anions to cations, so they compare only between sites with like neighbours, and to about 0.03 electron. A positive imbalance makes Vzz more positive, but uneven p orbitals, which aren't counted, often outweigh it.", "The isomer shift is against a source in Pt, from the density at the nucleus by a straight line that is fitted to the measured shifts of 12 sites. It misses those by nearly a fifth of their range, so the shift isn't given as a value."]}, "run_times": {"this_property": ["r²SCAN single point with electric field gradients (9 atoms, 1,680 k-points): 66 s on 16 vCPUs (Intel Xeon).", "r²SCAN single point with electric field gradients on a coarser k-mesh as a check (9 atoms, 784 k-points): 4.7 min on 4 vCPUs (Intel Xeon).", "r²SCAN single point (9 atoms, 400 k-points): 16 s on 16 vCPUs (AMD EPYC).", "Together these used 41 vCPU-minutes."]}}